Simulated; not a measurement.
{"material": "amorphous SiO₂/largely crystalline HfO₂ with an oxide layer of 75% Zr and 25% B", "family": "dipole layers between amorphous silica and largely crystalline hafnia", "design": {"dopant": "B", "codopant": "Zr", "share": 75}, "added_cations_1e14_per_cm2": {"B": 1.81, "Zr": 5.44}, "method": "Learned potentials made this structure. NEP89 quenched the two films, and PET-MAD relaxed them, and then, with every mass set to 25 u, melted the middle of the stack at 5000 K, held it at 3200 K for 4.5 ps, cooled it to 1400 K in 9 ps and then to 100 K, and relaxed it. r²SCAN at 500 eV (PAW, Γ point, dipole correction) then relaxed it for up to 12 steps, towards 0.12 eV/Å. Atoms tagged 0 stayed where the potentials put them, and those tagged 2 moved as one body. The undoped stacks' and crystalline oxides' values were calculated beforehand in the DFT code, with the same PAW files. A threshold shift is the vacuum step of a blank, which is the same stack with a layer of HfO₂, less this stack's.", "check_against_measurements": "This method missed its check: for six elements, differences between mean shifts were 0.32 V off, where 0.25 was allowed and predicting no change gives 0.44. That supports a large change's direction, and not its size. The other quantities are unchecked. No measured shift was compared for B. No measured shift was compared for Zr.", "limits": "There is no silicon channel, gate metal or fixed charge, and the layer was put at the interface by hand. The potentials have no explicit long-range electrostatics. PET-MAD's energies favour large dipoles more than r²SCAN's do, so it probably exaggerates differences between layers. The slab's free faces can set its gap. The melt's height is fixed by an assumed volume for each oxide, which the added thickness mostly repeats.", "note": "This is one small glass. Its step scatters from glass to glass by 0.6 to 1.2 V, depending on the layer, so only the mean of many is a prediction. A state's shares are as the DFT code divides it among the atoms, and another division would give other shares.", "zero_of_the_shifts": "The blank only adds HfO₂ to HfO₂, which should shift nothing, yet its vacuum step lies 0.26 ± 0.05 V from that of the stack with no layer, for an unknown cause. So the zero of these shifts is unsure by about that much, and those from the blank were mostly more negative than the measured ones. This layer's mean shift is negative from the blank and positive from the stack with no layer, so the calculation doesn't show which way it moves a threshold.", "threshold_shift_of_all_cells_V": {"mean": -0.106, "standard_error": 0.074, "cells": 128, "mean_from_the_stack_with_no_layer": 0.158}, "r2SCAN": {"vacuum_step_hafnia_less_silica_eV": -1.216, "slab_gap_eV": 3.951, "highest_filled_state_shares": {"Si": 0.01, "O": 0.94, "Hf": 0.05, "Zr": 0.0, "B": 0.0}, "lowest_empty_state_shares": {"Si": 0.0, "O": 0.3, "Hf": 0.06, "Zr": 0.64, "B": 0.01}, "threshold_shift_V": -0.031, "largest_force_left_eV_per_angstrom": 0.111, "dopants": {"B": {"effective_coordination_number": 2.95, "oxygen_bond_angstrom": 1.369, "share_of_its_oxygens_on_Si": 0.17, "share_of_its_oxygens_on_Hf": 0.83}, "Zr": {"effective_coordination_number": 4.91, "oxygen_bond_angstrom": 2.058, "share_of_its_oxygens_on_Si": 0.38, "share_of_its_oxygens_on_Hf": 0.65}}, "Si_O_Si_bridges": 40, "oxygens_on_one_Si": 15, "O_O_bonds": 0}, "structure_from_the_learned_potentials": {"cell_angstrom": [10.5, 10.5, 29.0], "elements": "Si O O O O O O Si O Si O O Si O Si Si O O O O O O O Si O Si Si Si O Si O O Si O Si O O O Si Si O O O O O O Si Si O O O O O O Si Si O O O O O Si Si O O O O Si O Si O Si Hf O O Hf O O Hf Hf Hf O O Hf O O Hf O O O O O O Hf Hf O O Hf O O O O O O O O Hf O O Hf O O Hf Hf O O Hf O O O O O O Hf O Hf O O O Hf O O O Hf Hf Hf Hf O O O O O Hf Hf O O O O Zr O O B O Zr O Zr Zr Zr B O O O O Zr O O O", "tags": "11101010101011101001100101010110001111101001011000011100110100110100000121111222111222112121221211121112111222122122121122212111121221212121222211111111111111111111111", "positions_angstrom": [[6.66, 2.65, 10.81], [1.794, 10.062, 11.6], [0.595, 7.703, 11.689], [4.388, 4.452, 6.06], [8.596, 6.551, 12.973], [7.135, 4.186, 5.993], [0.085, 1.318, 12.498], [8.097, 5.47, 6.368], [4.483, 0.178, 11.383], [2.338, 1.19, 5.804], [6.458, 1.413, 9.76], [5.652, 2.505, 7.437], [5.752, 7.362, 9.645], [7.232, 6.599, 9.824], [7.779, 2.943, 14.965], [0.326, 8.301, 8.429], [8.821, 9.32, 11.866], [5.387, 7.601, 8.038], [7.51, 8.94, 6.971], [5.924, 8.674, 10.604], [10.416, 7.722, 16.192], [2.685, 3.723, 7.772], [7.8, 0.941, 7.562], [0.948, 4.501, 10.159], [9.202, 10.196, 5.416], [3.941, 1.679, 11.107], [0.176, 9.542, 5.747], [3.431, 6.245, 11.156], [9.549, 5.746, 5.668], [1.596, 0.826, 12.568], [7.974, 4.217, 13.964], [5.148, 8.707, 5.776], [6.307, 1.23, 8.209], [0.181, 9.492, 7.361], [1.688, 8.607, 10.952], [2.368, 5.131, 10.562], [9.548, 8.099, 9.361], [4.758, 6.218, 10.239], [7.349, 5.128, 9.086], [5.132, 10.328, 6.032], [7.743, 2.113, 11.822], [1.743, 5.409, 5.832], [5.978, 4.854, 8.274], [10.141, 5.259, 10.445], [0.517, 6.892, 7.639], [3.375, 1.798, 9.566], [3.981, 7.283, 13.754], [0.481, 6.482, 6.065], [0.49, 7.967, 5.279], [2.345, 2.781, 5.347], [3.814, 0.568, 5.487], [3.072, 7.808, 11.051], [1.567, 8.754, 9.343], [5.74, 9.272, 15.802], [2.765, 4.144, 6.202], [6.256, 7.944, 6.707], [7.374, 3.95, 10.168], [4.836, 6.602, 14.929], [8.501, 5.274, 7.944], [2.675, 1.954, 12.094], [6.557, 0.323, 5.369], [7.849, 10.387, 6.3], [5.451, 9.508, 11.956], [6.547, 10.323, 12.909], [1.267, 0.123, 5.175], [1.059, 3.034, 9.486], [5.297, 0.058, 7.658], [2.272, 2.344, 8.518], [1.971, 1.234, 7.388], [5.749, 4.013, 6.883], [7.004, 6.656, 6.088], [8.7, 5.667, 14.315], [10.009, 2.168, 23.39], [4.308, 9.406, 18.632], [9.909, 3.955, 19.825], [3.281, 3.743, 17.993], [9.944, 7.261, 19.418], [3.611, 3.917, 23.817], [2.169, 7.416, 22.295], [4.76, 5.666, 23.383], [2.94, 0.41, 18.28], [2.522, 7.168, 16.604], [4.617, 7.358, 20.166], [10.007, 5.668, 23.399], [6.009, 5.666, 21.798], [6.051, 0.415, 23.764], [0.572, 2.187, 19.696], [4.681, 4.158, 19.594], [8.859, 7.419, 23.825], [1.864, 7.48, 20.165], [8.863, 0.424, 23.825], [9.866, 0.399, 20.034], [8.86, 3.916, 23.82], [4.758, 9.163, 23.389], [3.23, 7.515, 18.596], [0.759, 9.161, 21.813], [1.879, 2.136, 18.118], [8.527, 3.873, 18.27], [1.872, 0.376, 14.138], [0.802, 3.919, 23.763], [7.216, 7.411, 20.181], [4.998, 6.63, 17.908], [1.91, 3.803, 20.176], [3.287, 9.164, 22.001], [10.115, 5.416, 17.708], [8.43, 3.494, 16.323], [5.878, 5.77, 16.347], [8.538, 2.169, 22.001], [0.803, 0.418, 23.763], [7.424, 7.418, 22.292], [1.727, 9.117, 18.09], [3.611, 7.416, 23.816], [10.01, 9.167, 23.4], [5.95, 5.781, 19.662], [8.537, 9.17, 22.014], [3.283, 5.666, 22.0], [0.371, 9.124, 19.667], [0.766, 2.167, 21.808], [7.189, 2.306, 18.344], [6.9, 0.313, 20.001], [0.757, 5.671, 21.811], [3.29, 2.165, 22.006], [6.052, 3.923, 23.764], [5.827, 2.458, 19.728], [3.612, 0.414, 23.82], [5.945, 8.905, 19.722], [1.957, 0.373, 20.09], [4.371, 1.796, 18.523], [7.391, 5.663, 18.081], [7.425, 0.419, 22.297], [4.892, 4.194, 16.878], [8.536, 5.669, 22.01], [6.051, 7.412, 23.759], [0.69, 5.554, 19.697], [7.422, 3.919, 22.291], [6.165, 0.563, 14.813], [4.758, 2.166, 23.396], [2.305, 5.581, 18.454], [6.012, 2.172, 21.813], [2.769, 0.008, 16.211], [0.801, 7.418, 23.773], [6.012, 9.162, 21.806], [2.173, 3.916, 22.291], [2.174, 0.415, 22.292], [9.467, 9.315, 18.088], [6.98, 8.616, 17.827], [6.221, 2.53, 15.104], [10.258, 5.385, 14.743], [9.194, 7.461, 11.262], [3.666, 6.017, 12.73], [7.891, 6.353, 15.634], [3.02, 0.476, 14.914], [5.117, 2.801, 11.348], [8.922, 7.338, 17.581], [4.837, 8.436, 12.982], [1.632, 8.698, 15.832], [8.441, 0.579, 18.469], [8.719, 0.634, 12.587], [6.645, 9.458, 16.765], [7.193, 4.036, 20.156], [8.292, 1.413, 14.445], [7.336, 0.157, 16.667], [2.59, 8.018, 14.214], [1.043, 5.579, 16.229], [2.188, 4.065, 16.297], [4.216, 0.818, 14.477], [9.706, 2.073, 18.15]]}, "structure_after_r2SCAN": {"cell_angstrom": [10.5, 10.5, 29.0], "elements": "Si O O O O O O Si O Si O O Si O Si Si O O O O O O O Si O Si Si Si O Si O O Si O Si O O O Si Si O O O O O O Si Si O O O O O O Si Si O O O O O Si Si O O O O Si O Si O Si Hf O O Hf O O Hf Hf Hf O O Hf O O Hf O O O O O O Hf Hf O O Hf O O O O O O O O Hf O O Hf O O Hf Hf O O Hf O O O O O O Hf O Hf O O O Hf O O O Hf Hf Hf Hf O O O O O Hf Hf O O O O Zr O O B O Zr O Zr Zr Zr B O O O O Zr O O O", "tags": "11101010101011101001100101010110001111101001011000011100110100110100000121111222111222112121221211121112111222122122121122212111121221212121222211111111111111111111111", "positions_angstrom": [[6.65, 2.598, 10.826], [1.767, 9.991, 11.584], [0.62, 7.59, 11.642], [4.388, 4.452, 6.06], [8.632, 6.309, 12.937], [7.135, 4.186, 5.993], [0.056, 1.247, 12.436], [8.097, 5.47, 6.368], [4.455, 0.101, 11.371], [2.338, 1.19, 5.804], [6.457, 1.374, 9.76], [5.652, 2.505, 7.437], [5.749, 7.311, 9.628], [7.228, 6.551, 9.831], [7.78, 2.658, 14.9], [0.326, 8.301, 8.429], [8.824, 9.136, 11.955], [5.387, 7.601, 8.038], [7.51, 8.94, 6.971], [5.908, 8.621, 10.576], [10.38, 7.255, 16.154], [2.685, 3.723, 7.772], [7.8, 0.941, 7.562], [0.918, 4.469, 10.139], [9.202, 10.196, 5.416], [3.926, 1.615, 11.108], [0.176, 9.542, 5.747], [3.431, 6.189, 11.116], [9.549, 5.746, 5.668], [1.567, 0.754, 12.554], [7.887, 3.966, 13.923], [5.148, 8.707, 5.776], [6.307, 1.23, 8.209], [0.181, 9.492, 7.361], [1.695, 8.539, 10.933], [2.329, 5.118, 10.516], [9.559, 8.093, 9.38], [4.746, 6.166, 10.187], [7.354, 5.087, 9.089], [5.132, 10.328, 6.032], [7.728, 2.038, 11.831], [1.743, 5.409, 5.832], [5.978, 4.854, 8.274], [10.095, 5.203, 10.412], [0.517, 6.892, 7.639], [3.373, 1.789, 9.565], [4.04, 7.109, 13.734], [0.481, 6.482, 6.065], [0.49, 7.967, 5.279], [2.345, 2.781, 5.347], [3.814, 0.568, 5.487], [3.089, 7.758, 11.041], [1.591, 8.714, 9.325], [5.568, 9.04, 15.83], [2.765, 4.144, 6.202], [6.256, 7.944, 6.707], [7.363, 3.892, 10.154], [4.909, 6.359, 14.861], [8.501, 5.274, 7.944], [2.658, 1.876, 12.09], [6.557, 0.323, 5.369], [7.849, 10.387, 6.3], [5.41, 9.408, 11.932], [6.522, 10.198, 12.87], [1.267, 0.123, 5.175], [1.034, 3.008, 9.461], [5.297, 0.058, 7.658], [2.272, 2.344, 8.518], [1.971, 1.234, 7.388], [5.749, 4.013, 6.883], [7.004, 6.656, 6.088], [8.697, 5.379, 14.25], [9.958, 1.66, 23.293], [4.245, 8.92, 18.59], [9.875, 3.472, 19.753], [3.214, 3.254, 17.884], [9.9, 6.785, 19.367], [3.561, 3.409, 23.719], [2.118, 6.907, 22.198], [4.709, 5.157, 23.285], [2.904, -0.074, 18.194], [2.473, 6.682, 16.49], [4.568, 6.844, 20.079], [9.957, 5.159, 23.301], [5.958, 5.158, 21.7], [6.0, -0.093, 23.667], [0.534, 1.701, 19.606], [4.655, 3.655, 19.452], [8.809, 6.91, 23.728], [1.825, 6.987, 20.069], [8.812, -0.084, 23.727], [9.819, -0.081, 19.948], [8.81, 3.408, 23.723], [4.707, 8.655, 23.291], [3.195, 7.028, 18.508], [0.708, 8.652, 21.716], [1.832, 1.637, 18.042], [8.494, 3.404, 18.207], [1.824, 0.265, 14.097], [0.752, 3.411, 23.666], [7.172, 6.912, 20.069], [4.97, 6.184, 17.812], [1.876, 3.31, 20.079], [3.236, 8.656, 21.904], [10.066, 4.961, 17.655], [8.468, 3.159, 16.247], [5.842, 5.333, 16.25], [8.488, 1.66, 21.904], [0.752, -0.091, 23.666], [7.374, 6.909, 22.194], [1.697, 8.625, 17.999], [3.56, 6.907, 23.718], [9.959, 8.659, 23.303], [5.894, 5.281, 19.562], [8.487, 8.661, 21.916], [3.232, 5.158, 21.902], [0.33, 8.634, 19.585], [0.715, 1.658, 21.71], [7.146, 1.824, 18.213], [6.848, -0.175, 19.897], [0.706, 5.162, 21.714], [3.239, 1.656, 21.909], [6.001, 3.414, 23.666], [5.797, 1.952, 19.611], [3.561, -0.095, 23.722], [5.9, 8.405, 19.622], [1.911, -0.132, 20.0], [4.344, 1.3, 18.401], [7.319, 5.168, 17.971], [7.375, -0.09, 22.199], [4.775, 3.8, 16.732], [8.486, 5.16, 21.913], [6.0, 6.904, 23.662], [0.645, 5.078, 19.603], [7.372, 3.411, 22.194], [6.122, 0.278, 14.801], [4.707, 1.658, 23.298], [2.258, 5.099, 18.354], [5.961, 1.664, 21.715], [2.657, -0.39, 16.135], [0.751, 6.91, 23.676], [5.961, 8.654, 21.709], [2.123, 3.407, 22.193], [2.124, -0.094, 22.195], [9.432, 8.832, 18.025], [6.921, 8.187, 17.711], [6.231, 2.234, 15.097], [10.243, 5.002, 14.636], [9.212, 7.325, 11.254], [3.701, 5.893, 12.666], [7.902, 6.031, 15.588], [2.945, 0.196, 14.891], [5.109, 2.729, 11.366], [8.866, 6.877, 17.502], [4.859, 8.301, 12.966], [1.58, 8.267, 15.81], [8.413, 0.1, 18.383], [8.712, 0.505, 12.522], [6.603, 9.069, 16.676], [7.153, 3.533, 20.056], [8.316, 1.155, 14.393], [7.429, -0.318, 16.514], [2.641, 7.813, 14.199], [0.994, 5.113, 16.162], [2.082, 3.562, 16.222], [4.171, 0.55, 14.526], [9.659, 1.604, 18.065]]}, "run_times": ["melt and quench of 2 cells with the learned potential PET-MAD, 64 runs (167 atoms): 2,121 to 6,222 s each on 4 vCPUs (AMD EPYC, Intel Xeon).", "r²SCAN relaxation, 128 runs (167 atoms): 126 to 1,137 s each on 16 vCPUs (AMD EPYC, Intel Xeon).", "HSE06 single point, 4 runs (167 atoms): 639 to 1,405 s each on 16 vCPUs (AMD EPYC, Intel Xeon)."]}